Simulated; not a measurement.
{"series": "Wet etching of SiF₃–AsH₂, with 3 further water molecules", "what_changes": "the etchant", "about": "These values are gathered from the members' own records, and the series may have further members that aren't given here. A pair of members is compared in the methods that have both. The methods disagree on it if two put it in opposite orders, each by more than any stated margin, and it's otherwise too close to tell if one is within that margin. Signs are counted likewise. A percentage is null where the mean size is within the margin. Agreement between methods doesn't show that they're right.", "quantities": [{"quantity": "the free-energy barrier at 25 °C, in kJ/mol, as the largest rise from the separate reactants, their complex or an intermediate", "methods_and_checks": ["Each cluster is a free molecule, whose name gives the bond that breaks after a dash, or as atoms 1 and 2 of its SMILES, and one step's rate isn't a film's etch rate. The functionals' values are def2-TZVPD single points by PySCF 2.15.1, in SMD water unless another continuum is named, on B3LYP-D4's structures, which a learned potential proposed, and with B3LYP-D4's vibrations. Any CCSD(T) is Psi4 1.11's DLPNO, with MP2's correction to the basis limit and ωB97M-V's solvation. The separate reactants are the cluster alone, and the etchant with its waters, each at 1 mol/L but for water, which is pure. Every method's barrier is along the path whose top is the lowest found by ωB97M-V, though it may start from a minimum beside that path, and every method's highest free energy is on that same path, which needn't be the lowest by the other methods. These calculations missed their check against measurements. ωB97M-V's barriers are 13 kJ/mol (17%) off on average for molecules in water, and order 49 of 53 clearly different pairs rightly, but its differences are about as far off as the measured ones are large. Against films' etch rates it's 27 kJ/mol (30%) off for Si, Ge and their compounds, and 44 (54%) too low for metals' oxides. It orders only 24 of 35 clear pairs of films rightly, and wrongly makes nitride faster than silica in dilute HF, and Ge slower than Si in H₂O₂.", {"for": ["OH⁻"], "about": "Water's own path also runs in such a bath, so a barrier above water's doesn't mean that this etchant slows the step."}, {"for": ["H₂O₂, as an oxidant", "HO₂⁻, as an oxidant", "peracetic acid, as an oxidant"], "about": "In our oxidations by peroxides, ωB97M-V is on average 14 kJ/mol (about 12% of the barrier) above CCSD(T) at 100 highest saddles whose O–O is over 1.7 Å, by up to 49, but on average level with it at 292 shorter ones. So a barrier with a long O–O is probably too high, and its choice between two mechanisms with unlike O–O lengths is unreliable."}, {"for": ["H₂O₂, as an oxidant", "HO₂⁻, as an oxidant", "peracetic acid, as an oxidant"], "about": "The products' complex is the lowest oxidised form that was found, which may lie further steps beyond the last saddle."}], "members": [{"member": "water", "note": "Associative.", "ωB97M-V": 55.5, "PBE0-D3(BJ)": 44.0, "r²SCAN-D4": 36.6, "LC-ωPBE-D3(BJ)": 41.4, "CCSD(T)": 68.1, "ωB97M-V in C-PCM": 57.8}, {"member": "OH⁻", "note": "Associative.", "ωB97M-V": 46.7, "PBE0-D3(BJ)": 42.7, "r²SCAN-D4": 39.3, "LC-ωPBE-D3(BJ)": 54.8, "CCSD(T)": 42.1, "ωB97M-V in C-PCM": 47.7}, {"member": "HF", "note": "Associative. Its record lists a doubt.", "ωB97M-V": 44.0, "CCSD(T)": 59.1, "ωB97M-V in C-PCM": 59.1}, {"member": "F⁻", "note": "Associative.", "ωB97M-V": 47.8, "PBE0-D3(BJ)": 52.1, "r²SCAN-D4": 41.1, "LC-ωPBE-D3(BJ)": 55.5, "CCSD(T)": 48.3, "ωB97M-V in C-PCM": 56.5}, {"member": "HF₂⁻", "note": "Associative. Its record lists a doubt.", "ωB97M-V": 42.0, "PBE0-D3(BJ)": 40.9, "r²SCAN-D4": 35.9, "LC-ωPBE-D3(BJ)": 44.0, "ωB97M-V in C-PCM": 44.1}, {"member": "H₂O₂, as an oxidant", "note": "Oxidation in several steps.", "ωB97M-V": 72.9, "PBE0-D3(BJ)": 56.0, "r²SCAN-D4": 31.2, "LC-ωPBE-D3(BJ)": 85.0, "ωB97M-V in C-PCM": 75.8}, {"member": "HO₂⁻, as an oxidant", "note": "Oxidation in several steps.", "ωB97M-V": 47.4, "PBE0-D3(BJ)": 38.3, "r²SCAN-D4": 35.7, "LC-ωPBE-D3(BJ)": 65.8, "ωB97M-V in C-PCM": 45.8}, {"member": "peracetic acid, as an oxidant", "note": "Oxidation in several steps.", "ωB97M-V": 68.6, "PBE0-D3(BJ)": 50.7, "r²SCAN-D4": 32.5, "LC-ωPBE-D3(BJ)": 84.5, "ωB97M-V in C-PCM": 74.3}]}, {"quantity": "the path's highest free energy above the separate reactants at 25 °C, in kJ/mol", "methods_and_checks": ["Each cluster is a free molecule, whose name gives the bond that breaks after a dash, or as atoms 1 and 2 of its SMILES, and one step's rate isn't a film's etch rate. The functionals' values are def2-TZVPD single points by PySCF 2.15.1, in SMD water unless another continuum is named, on B3LYP-D4's structures, which a learned potential proposed, and with B3LYP-D4's vibrations. Any CCSD(T) is Psi4 1.11's DLPNO, with MP2's correction to the basis limit and ωB97M-V's solvation. The separate reactants are the cluster alone, and the etchant with its waters, each at 1 mol/L but for water, which is pure. Every method's barrier is along the path whose top is the lowest found by ωB97M-V, though it may start from a minimum beside that path, and every method's highest free energy is on that same path, which needn't be the lowest by the other methods. These calculations missed their check against measurements. ωB97M-V's barriers are 13 kJ/mol (17%) off on average for molecules in water, and order 49 of 53 clearly different pairs rightly, but its differences are about as far off as the measured ones are large. Against films' etch rates it's 27 kJ/mol (30%) off for Si, Ge and their compounds, and 44 (54%) too low for metals' oxides. It orders only 24 of 35 clear pairs of films rightly, and wrongly makes nitride faster than silica in dilute HF, and Ge slower than Si in H₂O₂.", {"for": ["OH⁻"], "about": "Water's own path also runs in such a bath, so a barrier above water's doesn't mean that this etchant slows the step."}, {"for": ["H₂O₂, as an oxidant", "HO₂⁻, as an oxidant", "peracetic acid, as an oxidant"], "about": "In our oxidations by peroxides, ωB97M-V is on average 14 kJ/mol (about 12% of the barrier) above CCSD(T) at 100 highest saddles whose O–O is over 1.7 Å, by up to 49, but on average level with it at 292 shorter ones. So a barrier with a long O–O is probably too high, and its choice between two mechanisms with unlike O–O lengths is unreliable."}, {"for": ["H₂O₂, as an oxidant", "HO₂⁻, as an oxidant", "peracetic acid, as an oxidant"], "about": "The products' complex is the lowest oxidised form that was found, which may lie further steps beyond the last saddle."}], "members": [{"member": "water", "ωB97M-V": 55.5, "PBE0-D3(BJ)": 44.0, "r²SCAN-D4": 36.6, "LC-ωPBE-D3(BJ)": 41.4, "CCSD(T)": 68.1, "ωB97M-V in C-PCM": 57.8}, {"member": "OH⁻", "ωB97M-V": 40.4, "PBE0-D3(BJ)": 41.5, "r²SCAN-D4": 39.0, "LC-ωPBE-D3(BJ)": 42.5, "CCSD(T)": 42.1, "ωB97M-V in C-PCM": 47.7}, {"member": "HF", "ωB97M-V": 44.0, "CCSD(T)": 59.1, "ωB97M-V in C-PCM": 59.1}, {"member": "F⁻", "ωB97M-V": 31.7, "PBE0-D3(BJ)": 36.2, "r²SCAN-D4": 29.2, "LC-ωPBE-D3(BJ)": 39.2, "CCSD(T)": 34.0, "ωB97M-V in C-PCM": 40.6}, {"member": "HF₂⁻", "ωB97M-V": 42.0, "PBE0-D3(BJ)": 40.9, "r²SCAN-D4": 35.9, "LC-ωPBE-D3(BJ)": 44.0, "ωB97M-V in C-PCM": 44.1}, {"member": "H₂O₂, as an oxidant", "ωB97M-V": 72.9, "PBE0-D3(BJ)": 56.0, "r²SCAN-D4": 31.2, "LC-ωPBE-D3(BJ)": 85.0, "ωB97M-V in C-PCM": 75.8}, {"member": "HO₂⁻, as an oxidant", "ωB97M-V": 36.8, "PBE0-D3(BJ)": 38.3, "r²SCAN-D4": 35.7, "LC-ωPBE-D3(BJ)": 38.6, "ωB97M-V in C-PCM": 45.8}, {"member": "peracetic acid, as an oxidant", "ωB97M-V": 68.6, "PBE0-D3(BJ)": 50.7, "r²SCAN-D4": 32.5, "LC-ωPBE-D3(BJ)": 84.5, "ωB97M-V in C-PCM": 74.3}]}, {"quantity": "the free energy of the whole reaction with the neutral reagent, between separate molecules with no explicit water at 25 °C, in kJ/mol", "methods_and_checks": ["Each cluster is a free molecule, whose name gives the bond that breaks after a dash, or as atoms 1 and 2 of its SMILES, and one step's rate isn't a film's etch rate. The functionals' values are def2-TZVPD single points by PySCF 2.15.1, in SMD water unless another continuum is named, on B3LYP-D4's structures, which a learned potential proposed, and with B3LYP-D4's vibrations. Any CCSD(T) is Psi4 1.11's DLPNO, with MP2's correction to the basis limit and ωB97M-V's solvation. The separate reactants are the cluster alone, and the etchant with its waters, each at 1 mol/L but for water, which is pure.", "Against eight measured equilibria, ωB97M-V's net reactions are 28 kJ/mol (109%) too favourable for the four in which HF replaces a borate's OH, and 6 (47%) off on average for the rest.", {"for": ["HF"], "about": "Against the NBS tables (Wagman et al., J. Phys. Chem. Ref. Data 11, Suppl. 2, 1982), ωB97M-V in SMD hydrates a lone HF 14 kJ/mol (43%) too weakly, and a water 4 kJ/mol (16%) too strongly, which by itself makes the side with HF too high."}], "members": [{"member": "water", "ωB97M-V": -80.6, "PBE0-D3(BJ)": -70.0, "r²SCAN-D4": -82.9, "LC-ωPBE-D3(BJ)": -75.3, "CCSD(T)": -82.5, "ωB97M-V in C-PCM": -91.2}, {"member": "HF", "ωB97M-V": -92.3, "PBE0-D3(BJ)": -80.8, "r²SCAN-D4": -97.6, "LC-ωPBE-D3(BJ)": -84.8, "CCSD(T)": -96.9, "ωB97M-V in C-PCM": -100.5}, {"member": "H₂O₂, as an oxidant", "ωB97M-V": -390.3, "PBE0-D3(BJ)": -371.1, "r²SCAN-D4": -379.8, "LC-ωPBE-D3(BJ)": -383.4, "CCSD(T)": -398.0, "ωB97M-V in C-PCM": -385.3}, {"member": "peracetic acid, as an oxidant", "ωB97M-V": -393.7, "PBE0-D3(BJ)": -372.1, "r²SCAN-D4": -373.7, "LC-ωPBE-D3(BJ)": -387.8, "CCSD(T)": -398.6, "ωB97M-V in C-PCM": -386.7}], "agreement": {"margin": 4.0, "all methods": {"on_each_member's_sign": {"agree": 4, "disagree": 0}, "on_each_pair's_order": {"agree": 5, "disagree": 1}}, "PBE0-D3(BJ) against ωB97M-V": {"on_each_member's_sign": {"agree": 4, "disagree": 0}, "on_each_pair's_order": {"agree": 5, "disagree": 0, "too_close_to_tell": 1}, "mean_difference": 15.7, "mean_absolute_difference_as_percent_of_the_mean_size": 6.6, "mean_absolute_difference_in_changes_between_members_as_percent_of_their_mean_size": 3.3}, "r²SCAN-D4 against ωB97M-V": {"on_each_member's_sign": {"agree": 4, "disagree": 0}, "on_each_pair's_order": {"agree": 5, "disagree": 0, "too_close_to_tell": 1}, "mean_difference": 5.72, "mean_absolute_difference_as_percent_of_the_mean_size": 4.0, "mean_absolute_difference_in_changes_between_members_as_percent_of_their_mean_size": 7.2}, "LC-ωPBE-D3(BJ) against ωB97M-V": {"on_each_member's_sign": {"agree": 4, "disagree": 0}, "on_each_pair's_order": {"agree": 5, "disagree": 0, "too_close_to_tell": 1}, "mean_difference": 6.4, "mean_absolute_difference_as_percent_of_the_mean_size": 2.7, "mean_absolute_difference_in_changes_between_members_as_percent_of_their_mean_size": 0.6}, "CCSD(T) against ωB97M-V": {"on_each_member's_sign": {"agree": 4, "disagree": 0}, "on_each_pair's_order": {"agree": 5, "disagree": 0, "too_close_to_tell": 1}, "mean_difference": -4.78, "mean_absolute_difference_as_percent_of_the_mean_size": 2.0, "mean_absolute_difference_in_changes_between_members_as_percent_of_their_mean_size": 1.4}, "ωB97M-V in C-PCM against ωB97M-V": {"on_each_member's_sign": {"agree": 4, "disagree": 0}, "on_each_pair's_order": {"agree": 5, "disagree": 0, "too_close_to_tell": 1}, "mean_difference": -1.7, "mean_absolute_difference_as_percent_of_the_mean_size": 3.2, "mean_absolute_difference_in_changes_between_members_as_percent_of_their_mean_size": 5.3}}}]}